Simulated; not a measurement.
{"formula": "Ni5GeP", "space_group": "P4/mmm", "property": "relaxed structure and formation energy", "method": {"name": "r²SCAN", "program": "dft", "known_error": "On alloys and other crystals with few anions or none in our tests, it missed measured formation enthalpies by 0.05 eV per atom and volumes by 1.5% on average. Its competing phases and elements may have used one too. Put on one zero, their energies agreed within 0.13 meV per atom in nine of ten, but about one magnetic run in fifty ended in another state."}, "notes": ["A learned potential took the relaxation's first steps, and DFT finished it. No distortion of lower symmetry was looked for, except any that an order of spins or orbitals brings, so the crystal may be unstable against one.", "The hull is built from a list of measured and predicted phases of these elements, in the same method. Most of those were relaxed by a learned potential and then loosely by DFT, which in a few left the potential's cell as it was.", "In our tests the cohesive energies of 22 transition metals missed by 0.4 eV per atom on average, and a compound carries its elements' errors in proportion.", "The states at the Fermi level are averaged over about 0.1 eV.", "A label such as Ni1 counts that element's sites, in the structure's order.", "The formation energy is relative to ferromagnetic fcc Ni, diamond Ge and black P (measured enthalpies usually start from red P or else from white P, which lies higher).", "Our list of phases has no other structure of this formula, so none was compared."], "values": {"formation_energy_eV_per_atom": -0.394, "energy_above_hull_meV_per_atom": 0, "cohesive_energy_eV_per_atom": 4.76, "band_gap_eV": 0.0, "states_at_fermi_level_per_eV_per_atom": 0.59, "unenhanced_sommerfeld_coefficient_mJ_per_K2_per_mol_of_atoms": 1.39, "density_g_per_cm3": 8.36, "volume_Å3_per_atom": 11.26, "magnetic_order": "none", "dimensions_of_bonding": 3, "is_polar": false, "nearest_neighbours_Å": {"Ni–P": 2.22, "Ni–Ge": 2.51, "Ni–Ni": 2.51}, "neighbours": {"Ni1": "8 Ni at 2.51 Å and 4 Ge at 2.54 Å [cuboctahedron]", "Ni2": "2 P at 2.22 Å (108° apart), 7 Ni (2 at 2.51, 4 at 2.54 and 1 at 2.62 Å) and 2 Ge at 2.51 Å", "Ge": "12 Ni (8 at 2.51 and 4 at 2.54 Å) [cuboctahedron]", "P": "8 Ni at 2.22 Å [PNi₈ cube]"}, "shortest_distances_of_other_pairs_Å": {"Ge–Ge": 3.59}, "lowest_mixture_of_other_formulas": [{"formula": "Ni16GeP5", "space_group": "P-1", "share_of_atoms": 0.483, "formation_energy_eV_per_atom": -0.441, "structure_is_from": "the Materials Project"}, {"formula": "Ni6Ge2P", "space_group": "P-62m", "share_of_atoms": 0.297, "formation_energy_eV_per_atom": -0.383, "structure_is_from": "the Materials Project"}, {"formula": "Ni3Ge", "space_group": "Pm-3m", "share_of_atoms": 0.22, "formation_energy_eV_per_atom": -0.244, "structure_is_from": "the Materials Project"}], "energy_above_that_mixture_meV_per_atom": -14}, "structure": {"cell": {"a": 3.587, "c": 6.126}, "sites": [["Ni", "1a", 0, 0, 0], ["Ni", "4i", 0, 0.5, 0.2864], ["Ge", "1c", 0.5, 0.5, 0], ["P", "1b", 0, 0, 0.5]], "relaxed_in": "r²SCAN", "before_relaxation": {"source": "a calculated one from the Alexandria database", "space_group": "P4/mmm", "cell": {"a": 3.631, "c": 6.177}, "sites": [["Ni", "1a", 0, 0, 0], ["Ni", "4i", 0, 0.5, 0.2877], ["Ge", "1c", 0.5, 0.5, 0], ["P", "1b", 0, 0, 0.5]]}}, "notes_on_the_results": {"notes": ["The relaxed crystal is itself among the listed phases, one from Alexandria.", "No lower state came from starting with parallel spins."]}, "run_times": {"relaxation_and_ground_state": ["The learned potential PET-OMat, first guess at the structure, which DFT may not use (7 atoms): 10 s on 4 vCPUs (AMD EPYC).", "r²SCAN single point, 5 runs (7 atoms): from 6 s (384 k-points, light settings) to 9 s (384 k-points, spin-polarised, light settings) on 4 vCPUs (AMD EPYC), summing to 40 s.", "r²SCAN relaxation (7 atoms, 486 k-points, 6 steps): 15 s on 4 vCPUs (AMD EPYC).", "r²SCAN single point with band energies (7 atoms, 576 k-points, bands at 260 k-points): 18 s on 4 vCPUs (AMD EPYC).", "Together these used 5.5 vCPU-minutes."]}}